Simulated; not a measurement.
{"material": "amorphous Si₆₄C₂₉O₇ at 2.610 g/cm³", "nominal_atomic_percent": {"C": 29.0, "O": 7.0, "Si": 64.0}, "how_its_cells_were_made": "Learned potentials (NEPs) cooled 6 melts of about 100 atoms (starting temperature 3200 to 3600 K) at 7.6 to 130 K/ps, at the stated density. Of several coolings of each, the amorphous one of lowest energy was annealed by the learned potential PET-MAD. The amorphous ones were 6 from the NEP fitted to PBEsol. VASP, in r²SCAN+rVV10 without spin, then relaxed each glass's atoms at 0 K. Springs hindered gas molecules from forming while it was hot, and O from bonding to C or H. The density is an input. So fast a quench leaves far more dangling bonds than a real film has, and the composition may really crystallise or unmix.", "cell": "Number 3 of 6. One cell's values scatter about the glass's.", "atoms_in_the_cell": {"C": 29, "O": 7, "Si": 64}, "structure": {"method": "A learned potential's quench, last relaxed in r²SCAN+rVV10 by our DFT code.", "cubic_cell_side_angstrom": 11.283, "positions_angstrom": {"C": [[2.34, 8.28, 6.82], [7.1, 7.62, 2.86], [9.52, 2.09, 5.24], [5.25, 10.29, 2.27], [2.71, 9.77, 0.51], [4.49, 0.93, 4.76], [3.53, 5.76, 5.77], [0.18, 10.68, 2.39], [2.76, 1.05, 2.27], [6.66, 3.03, 5.1], [1.38, 1.06, 4.99], [5.14, 5.03, 3.24], [9.04, 10.96, 9.92], [8.17, 7.05, 8.1], [9.42, 5.21, 5.76], [2.52, 9.44, 3.71], [4.97, 7.47, 7.92], [5.15, 8.57, 4.99], [10.65, 5.6, 2.87], [7.0, 0.01, 4.73], [0.78, 7.74, 1.83], [4.15, 7.63, 2.0], [11.28, 9.6, 5.51], [6.82, 9.86, 7.6], [6.59, 6.02, 5.69], [2.48, 5.71, 2.74], [7.86, 4.48, 3.3], [5.83, 2.02, 2.11], [8.36, 8.56, 5.41]], "O": [[11.25, 9.55, 11.02], [0.74, 6.39, 5.27], [0.05, 2.2, 2.91], [0.48, 1.6, 0.46], [8.83, 5.14, 10.45], [0.42, 3.83, 4.91], [3.09, 3.31, 4.18]], "Si": [[7.96, 7.25, 1.16], [9.5, 10.72, 2.48], [9.03, 5.1, 2.06], [8.82, 0.44, 4.55], [10.42, 7.43, 2.61], [6.29, 8.24, 10.89], [7.28, 2.18, 0.71], [1.11, 4.79, 10.67], [5.44, 8.53, 3.04], [0.85, 1.11, 1.96], [10.33, 0.95, 9.12], [5.71, 0.42, 3.38], [3.34, 8.39, 8.44], [10.15, 4.52, 7.43], [10.96, 5.28, 4.69], [5.04, 6.99, 6.06], [9.43, 2.26, 7.27], [3.46, 4.89, 4.1], [8.27, 0.09, 0.4], [3.89, 11.24, 6.31], [6.14, 10.38, 0.52], [2.5, 6.9, 10.09], [1.04, 4.95, 8.19], [9.58, 9.99, 5.87], [0.91, 5.76, 1.73], [1.93, 6.47, 6.44], [6.1, 1.37, 5.72], [4.35, 5.96, 8.92], [1.0, 10.99, 8.54], [4.9, 0.5, 10.21], [2.95, 1.68, 4.08], [6.74, 9.56, 5.66], [3.87, 8.19, 0.25], [0.94, 10.42, 4.2], [11.0, 2.66, 10.71], [4.93, 4.77, 10.83], [5.68, 0.09, 7.83], [6.6, 8.18, 8.51], [2.42, 7.67, 2.8], [7.4, 3.34, 8.22], [6.7, 5.94, 3.8], [2.91, 10.46, 9.97], [0.02, 2.27, 4.56], [9.75, 9.25, 10.44], [4.22, 5.76, 1.81], [8.23, 6.75, 6.21], [6.09, 2.75, 10.1], [0.91, 9.42, 1.06], [6.22, 3.5, 3.28], [8.62, 10.25, 8.12], [4.02, 1.89, 1.07], [3.39, 9.23, 5.39], [1.95, 1.04, 6.85], [3.04, 3.41, 10.6], [8.52, 5.32, 8.84], [9.04, 3.8, 0.18], [8.47, 3.67, 4.88], [6.21, 4.26, 6.41], [4.04, 4.48, 7.12], [2.48, 3.05, 8.11], [3.35, 10.49, 2.18], [8.62, 8.58, 3.54], [0.66, 9.1, 7.09], [9.77, 8.13, 8.4]]}}, "density": {"method": "It's an input.", "g_per_cm3": 2.61}, "pressure": {"method": "The static pressure at that density, in r²SCAN+rVV10 by our DFT code.", "known_error": "It was within 1.5 GPa of VASP's in 19 films. It depends on the quench, and isn't a prediction of a deposited film's stress.", "gpa": -5.5}, "thermal_conductivity": {"method": "Calculated by the harmonic theory of Allen and Feldman, in r²SCAN+rVV10 without spin, by our plane-wave PAW DFT code. That relaxed the cell's atoms again at its volume, to 0.003 eV/Å, and found its force constants by perturbation theory, at 500 eV and the k-point (¼, ¼, ¼). They were interpolated to 4×4×4 wavevectors. The long-ranged forces of the Born charges are left out in this cell, where the filled and empty levels at that k-point, which may be a defect's, lie within 0.5 eV, and the levels there are smeared by 0.05 eV. A mode's diffusivity sums its couplings to the others by the heat flux, and we gave that sum's delta function a Gaussian's standard deviation of 1.4 meV, which is four spacings of the lower half of the modes. The modes have Bose–Einstein statistics, and the structure is frozen at every temperature. Anharmonicity, the long free paths of sound waves, any electrons' heat and a film's interfaces are left out.", "known_error": "It failed its check, and can read far too low. For 17 films of silicon nitride, silicon and carbon at room temperature, it gave a median 0.7 of the measured value, and 0.4 to 1.0 for eight in ten. It told them apart no better than one constant does. Hydrogenated silicon came out at a third of the measured value, and a bulk diamond-like carbon at under a tenth. Three carbon films read 0.8 to 1.5 at room temperature, and 0.4 to 0.9 at 100 K.", "cautions": ["Some of these results are doubtful; see the notes after them."], "at_300_k_w_per_m_k": 0.894, "along_x_y_and_z_at_300_k_w_per_m_k": [0.973, 0.877, 0.832], "by_temperature_w_per_m_k": {"100 K": 0.436, "150 K": 0.635, "200 K": 0.761, "250 K": 0.841, "300 K": 0.894, "400 K": 0.956, "500 K": 0.989, "600 K": 1.01}, "notes_on_the_results": {"cautions": ["In this cell, halving or doubling the Gaussian changes the value at 100 K by 17%."]}}, "run_times": ["r²SCAN+rVV10 relaxation, perturbation theory and Allen–Feldman sums in our DFT code (100 atoms): 540 s on 16 vCPUs (AMD EPYC)."]}